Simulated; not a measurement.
{"formula": "Ba4AgGa5Se12", "space_group": "P-4", "property": "Bader charges", "method": {"name": "r²SCAN+rVV10, with Bader's analysis of the density", "program": "our DFT code", "known_error": "In our tests on over 100 crystals, our DFT code's and VASP's mean charges of an element differed by 0.01 e in the median, and by about 0.3 e at most, in perchlorates, where our DFT code's match a calculation with all the electrons."}, "notes": ["Sites are numbered by element in the order of the structure's list, and are given only where an element's atoms differ by 0.05 e or more.", "A Bader charge is not an oxidation state: in a salt it's usually smaller, and in an alloy it also counts how the atoms share the space.", "Our own script averages the atoms' charges, and gives any maximum of the density on a bond between two like atoms of a non-metal or metalloid to those atoms.", "The remaining notes are on the crystal's structure and ground state.", "r²SCAN+rVV10 puts Cu's and Ag's filled d levels too high, so such a compound's gap is typically 0.6 to 1.1 eV too narrow, and can close."], "structure": {"cell": {"a": 13.665, "c": 6.56}, "sites": [["Ag", "2g", 0, 0.5, 0.2032], ["Ba", "4h", 0.0242, 0.2872, 0.4651], ["Ba", "4h", 0.2129, 0.4746, 0.9516], ["Ga", "1a", 0, 0, 0], ["Ga", "1d", 0.5, 0.5, 0.5], ["Ga", "4h", 0.1395, 0.7574, 0.9484], ["Ga", "4h", 0.2574, 0.6382, 0.4458], ["Se", "4h", 0.0014, 0.6502, 0.9573], ["Se", "4h", 0.0838, 0.8966, 0.7592], ["Se", "4h", 0.1436, 0.5065, 0.4702], ["Se", "4h", 0.1949, 0.7866, 0.2904], ["Se", "4h", 0.2878, 0.6943, 0.7892], ["Se", "4h", 0.3966, 0.5823, 0.258]], "relaxed_in": "r²SCAN+rVV10", "starting_structure": "a calculated one from the Materials Project"}, "values": {"mean_charges_e": {"Ag": 0.13, "Ba": 1.49, "Ga": 1.07, "Se": -0.96}, "charges_of_unlike_sites_e": {"Se1": -1.02, "Se2": -0.89, "Se3": -1.03, "Se4": -0.95, "Se5": -0.95, "Se6": -0.89}, "mean_basin_volumes_Å3": {"Ag": 19.6, "Ba": 27.3, "Ga": 14.2, "Se": 34.4}}, "ground_state": {"method": "r²SCAN+rVV10", "program": "our DFT code", "energy_above_hull_meV_per_atom": 3, "magnetic_order": "none"}, "run_times": {"this_property": ["Our DFT code, r²SCAN+rVV10 single point with Bader charges (44 atoms, 32 k-points): 78 s on 16 vCPUs (Intel Xeon)."]}}